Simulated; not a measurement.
{"material": "amorphous Sc₀.₈Zr₀.₂O₀.₉₇N₀.₄₂ on 4H-SiC", "family": "amorphous insulators on GaN and silicon carbide", "design": {"channel": "4H-SiC", "host": "Sc", "guest": "Zr", "share": 0.2, "nitrogen": 0.3}, "what": "one cell of amorphous Sc₀.₈Zr₀.₂O₀.₉₇N₀.₄₂", "formula": "Sc36Zr9N18O45", "method": "Quenched from the melt with the learned potential PET-MAD, which also gave the vibrations, and relaxed with its cell in r²SCAN (our DFT code). The gap with vibrations is from one snapshot, so its difference from the gap at rest is noisy. A gap is at Γ. It passes over one filled level for every 20 anions, and up to as many empty ones that are spread over fewer than ten atoms. The optical permittivity is from r²SCAN in VASP.", "check_against_measurements": {"summary": "Barriers for holes were compared with 18 photoemission values from three groups, mostly of simple oxides on GaN. A change of insulator within one group's values was 0.63 eV off, against 1.03 eV for predicting no change, but among the metal oxides alone it was hardly better than predicting no change. Barriers for electrons failed the same check (1.6 eV off, no better than no change), and oxynitrides, the interface's own dipole and the other properties are unchecked.", "properties": {"barrier for holes": {"bar": "missed, with an error in a change of 0.63 eV, where 0.5 was allowed and predicting no change gives 1.03", "least_change_taken_as_resolved": "0.65 eV"}}, "failed": {"barrier for electrons": "an error in a change of 1.63 eV, against a bar of 0.50 and 1.60 for predicting no change"}}, "known_limit": "Against 12 measured cases on GaN and SiC, ten of this method's conduction edges were within about 0.8 eV, as often high as low. MgO's was about 3 eV too low, and that of an oxide of Al and Ti 1.5 eV too high. So a change in the barrier for electrons between insulators was no better than predicting none.", "caveats": ["By our own rule, a cell is partly crystallised if its cations' strongest Bragg peak is over half a perfect crystal's. Glassy ones have 0.15 to 0.4 of it, and some lie between.", "The hybrid's gaps of these glasses can miss those of real films by about 2 eV either way. Silica's is 9.9 eV against a measured 8.9 (Afanas'ev and Stesmans, 2000), and MgO's barriers on GaN are 2.3 eV for holes and 0.1 for electrons, against a measured 1.2 and 2.8 (Supardan and colleagues, 2019)."], "quench_ps": 14.1, "partly_crystallised": true, "gap_ev": {"r2scan": 3.205, "hse06": 4.134, "dielectric_dependent_pbe0": 4.389, "dielectric_dependent_pbe0_with_vibrations": 3.98}, "cations": {"Sc": {"anions_around": 5.917, "median_bond_angstrom": 2.148}, "Zr": {"anions_around": 6.0, "median_bond_angstrom": 2.142}}, "largest_force_left_ev_angstrom": 0.054, "structure_from_learned_potential": {"lattice_angstrom": [[11.065, 0.0, 0.0], [0.0, 11.065, 0.0], [0.0, 0.0, 11.065]], "sites_fractional": [["Sc", 0.4488, 0.111, 0.2032], ["O", 0.6334, 0.568, 0.8625], ["O", 0.338, 0.9241, 0.4945], ["Sc", 0.0132, 0.5539, 0.9725], ["Zr", 0.1854, 0.2893, 0.1971], ["O", 0.9126, 0.1208, 0.9018], ["N", 0.5942, 0.014, 0.5638], ["Sc", 0.5733, 0.4381, 0.7386], ["O", 0.9502, 0.2607, 0.6465], ["O", 0.8563, 0.8697, 0.8124], ["N", 0.3502, 0.6591, 0.583], ["O", 0.1445, 0.1992, 0.817], ["O", 0.0749, 0.7946, 0.5569], ["N", 0.0957, 0.4343, 0.1016], ["Sc", 0.9227, 0.0833, 0.2059], ["Sc", 0.0201, 0.0983, 0.7291], ["Sc", 0.7344, 0.773, 0.4039], ["O", 0.9698, 0.2512, 0.1643], ["Sc", 0.9808, 0.6462, 0.4502], ["Sc", 0.4267, 0.4572, 0.2242], ["O", 0.0928, 0.7059, 0.0639], ["Sc", 0.6994, 0.1131, 0.9576], ["Sc", 0.7827, 0.4507, 0.8979], ["Zr", 0.2055, 0.9277, 0.1812], ["O", 0.7193, 0.2618, 0.4989], ["O", 0.1737, 0.1607, 0.0551], ["O", 0.6709, 0.0858, 0.7792], ["Sc", 0.711, 0.0922, 0.432], ["N", 0.1604, 0.2567, 0.3898], ["O", 0.8572, 0.0492, 0.6247], ["N", 0.0235, 0.9397, 0.1418], ["N", 0.4015, 0.4353, 0.8337], ["Sc", 0.2888, 0.297, 0.7412], ["Sc", 0.7567, 0.6123, 0.648], ["O", 0.253, 0.4482, 0.275], ["Sc", 0.9335, 0.7642, 0.1827], ["N", 0.5197, 0.6085, 0.2829], ["N", 0.6112, 0.507, 0.5707], ["N", 0.9005, 0.0875, 0.3858], ["Sc", 0.4575, 0.7898, 0.67], ["Sc", 0.0312, 0.2638, 0.9719], ["N", 0.6625, 0.3008, 0.8993], ["Sc", 0.7239, 0.7444, 0.8987], ["Sc", 0.4601, 0.5837, 0.9506], ["Sc", 0.2341, 0.4279, 0.4662], ["Sc", 0.6747, 0.8885, 0.1415], ["O", 0.3742, 0.2807, 0.1534], ["Sc", 0.4907, 0.5941, 0.4688], ["N", 0.1, 0.9323, 0.8527], ["O", 0.9335, 0.397, 0.4058], ["Sc", 0.2433, 0.0658, 0.9151], ["Sc", 0.2788, 0.5747, 0.7352], ["Sc", 0.5143, 0.2815, 0.4957], ["O", 0.5687, 0.2696, 0.6722], ["Sc", 0.2017, 0.7802, 0.9213], ["O", 0.1555, 0.5945, 0.4188], ["O", 0.6327, 0.7741, 0.7357], ["O", 0.5592, 0.7254, 0.0464], ["O", 0.6356, 0.9264, 0.9588], ["O", 0.8383, 0.5277, 0.0629], ["N", 0.3059, 0.9139, 0.0244], ["O", 0.7853, 0.0384, 0.1051], ["O", 0.8574, 0.6379, 0.8283], ["O", 0.5495, 0.1425, 0.059], ["N", 0.372, 0.7158, 0.8453], ["O", 0.4919, 0.9176, 0.2183], ["N", 0.3623, 0.1942, 0.5878], ["O", 0.7815, 0.4248, 0.7083], ["O", 0.2793, 0.0666, 0.2792], ["O", 0.7349, 0.4354, 0.2648], ["Sc", 0.9828, 0.7424, 0.7298], ["N", 0.0937, 0.0656, 0.5545], ["Zr", 0.9571, 0.9405, 0.5002], ["Zr", 0.9449, 0.9451, 0.9605], ["Zr", 0.4937, 0.2999, 0.9729], ["O", 0.3896, 0.1764, 0.8594], ["O", 0.5608, 0.7721, 0.4867], ["Zr", 0.2536, 0.0996, 0.4719], ["Zr", 0.9917, 0.2294, 0.466], ["O", 0.8275, 0.8138, 0.5769], ["O", 0.3371, 0.5977, 0.1053], ["O", 0.9278, 0.8137, 0.3632], ["O", 0.4196, 0.415, 0.423], ["O", 0.7963, 0.6106, 0.4589], ["O", 0.9848, 0.6024, 0.2591], ["O", 0.8361, 0.8075, 0.0351], ["Sc", 0.6673, 0.5735, 0.167], ["Sc", 0.7287, 0.9304, 0.6875], ["O", 0.5314, 0.145, 0.36], ["N", 0.9677, 0.4033, 0.8781], ["Zr", 0.1706, 0.6, 0.2124], ["N", 0.2505, 0.773, 0.2749], ["Sc", 0.4646, 0.8658, 0.9334], ["O", 0.116, 0.6448, 0.82], ["Sc", 0.9173, 0.4305, 0.2103], ["Sc", 0.7558, 0.2365, 0.6917], ["Sc", 0.4267, 0.7383, 0.1918], ["Sc", 0.0016, 0.4312, 0.7016], ["N", 0.1883, 0.4259, 0.651], ["O", 0.4192, 0.9447, 0.7724], ["O", 0.9531, 0.592, 0.6245], ["O", 0.7459, 0.7317, 0.2257], ["Sc", 0.7532, 0.4353, 0.441], ["Zr", 0.4937, 0.095, 0.6983], ["O", 0.6898, 0.9386, 0.3358], ["Sc", 0.2378, 0.7594, 0.4724], ["Sc", 0.5072, 0.9314, 0.4154], ["O", 0.5383, 0.4548, 0.075]]}, "structure_after_r2scan": {"lattice_angstrom": [[10.975, 0.071, 0.29], [0.071, 11.184, 0.107], [0.29, 0.107, 11.037]], "sites_fractional": [["Sc", 0.4555, 0.1212, 0.209], ["O", 0.6369, 0.5706, 0.8249], ["O", 0.3429, 0.9221, 0.4996], ["Sc", 0.0096, 0.5427, 0.9592], ["Zr", 0.1685, 0.2839, 0.1955], ["O", 0.9112, 0.12, 0.8946], ["N", 0.5965, 0.0051, 0.5641], ["Sc", 0.5787, 0.4272, 0.7209], ["O", 0.9588, 0.2478, 0.6506], ["O", 0.8562, 0.8735, 0.8211], ["N", 0.3455, 0.6686, 0.5832], ["O", 0.1532, 0.1863, 0.8169], ["O", 0.0785, 0.8031, 0.5709], ["N", 0.0724, 0.4001, 0.0739], ["Sc", 0.9426, 0.0903, 0.2026], ["Sc", 0.0244, 0.0917, 0.7211], ["Sc", 0.7401, 0.7683, 0.415], ["O", 0.9696, 0.2666, 0.2584], ["Sc", 0.9796, 0.6232, 0.4545], ["Sc", 0.407, 0.4626, 0.2113], ["O", 0.0828, 0.6908, 0.0657], ["Sc", 0.7044, 0.1157, 0.9567], ["Sc", 0.7751, 0.4522, 0.8931], ["Zr", 0.2057, 0.9415, 0.1757], ["O", 0.7762, 0.2494, 0.4963], ["O", 0.1196, 0.1429, 0.0843], ["O", 0.6661, 0.0848, 0.7814], ["Sc", 0.7108, 0.0945, 0.4292], ["N", 0.1664, 0.254, 0.394], ["O", 0.8644, 0.0413, 0.6324], ["N", 0.0231, 0.9253, 0.1448], ["N", 0.4062, 0.4345, 0.8279], ["Sc", 0.2887, 0.2987, 0.7404], ["Sc", 0.7741, 0.6219, 0.6695], ["O", 0.2238, 0.4513, 0.256], ["Sc", 0.9321, 0.7584, 0.1878], ["N", 0.5008, 0.6108, 0.2723], ["N", 0.5814, 0.466, 0.5391], ["N", 0.9051, 0.0659, 0.381], ["Sc", 0.4441, 0.7999, 0.6649], ["Sc", 0.0338, 0.263, 0.9462], ["N", 0.6645, 0.3021, 0.8809], ["Sc", 0.7281, 0.7567, 0.9125], ["Sc", 0.4689, 0.586, 0.9354], ["Sc", 0.2074, 0.4267, 0.456], ["Sc", 0.6852, 0.9005, 0.1547], ["O", 0.3644, 0.2815, 0.143], ["Sc", 0.4778, 0.5898, 0.46], ["N", 0.1044, 0.9198, 0.8526], ["O", 0.9723, 0.4242, 0.4712], ["Sc", 0.2585, 0.0398, 0.8871], ["Sc", 0.2791, 0.574, 0.7323], ["Sc", 0.498, 0.3018, 0.4865], ["O", 0.5846, 0.259, 0.6496], ["Sc", 0.208, 0.7694, 0.9316], ["O", 0.1614, 0.6081, 0.4146], ["O", 0.6089, 0.8066, 0.7702], ["O", 0.5631, 0.7221, 0.0305], ["O", 0.6375, 0.9377, 0.9776], ["O", 0.8278, 0.5202, 0.0589], ["N", 0.3132, 0.911, 0.0204], ["O", 0.7998, 0.0507, 0.1075], ["O", 0.8587, 0.6441, 0.8399], ["O", 0.5592, 0.1575, 0.064], ["N", 0.3732, 0.7152, 0.8389], ["O", 0.4993, 0.9221, 0.2228], ["N", 0.3626, 0.1974, 0.5898], ["O", 0.7803, 0.4317, 0.6808], ["O", 0.2855, 0.068, 0.2796], ["O", 0.7445, 0.4455, 0.2865], ["Sc", 0.9972, 0.7528, 0.7409], ["N", 0.0931, 0.0599, 0.5446], ["Zr", 0.9557, 0.9327, 0.5012], ["Zr", 0.9471, 0.9479, 0.9655], ["Zr", 0.4898, 0.3025, 0.9675], ["O", 0.3944, 0.1799, 0.8611], ["O", 0.5613, 0.7626, 0.4914], ["Zr", 0.2569, 0.1042, 0.4708], ["Zr", 0.9842, 0.221, 0.4573], ["O", 0.8176, 0.8103, 0.5873], ["O", 0.3316, 0.6089, 0.0954], ["O", 0.9312, 0.7939, 0.3726], ["O", 0.3916, 0.4225, 0.4047], ["O", 0.7896, 0.6072, 0.4823], ["O", 0.9841, 0.59, 0.2611], ["O", 0.834, 0.8138, 0.0462], ["Sc", 0.6657, 0.5687, 0.1788], ["Sc", 0.7261, 0.9327, 0.6938], ["O", 0.5421, 0.1626, 0.3587], ["N", 0.9561, 0.4022, 0.8587], ["Zr", 0.1729, 0.6211, 0.2143], ["N", 0.2494, 0.7855, 0.2683], ["Sc", 0.4808, 0.8661, 0.9179], ["O", 0.1217, 0.6454, 0.8262], ["Sc", 0.9158, 0.4344, 0.2028], ["Sc", 0.7672, 0.2289, 0.6933], ["Sc", 0.4276, 0.7489, 0.1788], ["Sc", 0.9988, 0.4259, 0.6747], ["N", 0.1917, 0.4278, 0.6498], ["O", 0.3962, 0.9584, 0.7738], ["O", 0.9598, 0.6051, 0.6384], ["O", 0.7398, 0.726, 0.2359], ["Sc", 0.7598, 0.4317, 0.4696], ["Zr", 0.4962, 0.1012, 0.6922], ["O", 0.6953, 0.9361, 0.3411], ["Sc", 0.235, 0.7677, 0.4737], ["Sc", 0.5134, 0.9223, 0.417], ["O", 0.5391, 0.4565, 0.0678]]}, "run_times": ["r²SCAN and HSE06 on the channel's crystal in our DFT code (8 atoms): 8 s on 16 vCPUs (Intel Xeon).", "melt, quench and vibrations of the glass with PET-MAD, 6 runs (108 atoms): 1,032 to 2,112 s each on 4 vCPUs (AMD EPYC, Intel Xeon).", "r²SCAN relaxation of the glass in our DFT code, 6 runs (108 atoms): 153 to 685 s each on 16 vCPUs (Intel Xeon).", "levels of the glass in our DFT code, once with HSE06 and twice with dielectric-dependent PBE0, 6 runs (108 atoms): 438 to 894 s each on 16 vCPUs (Intel Xeon).", "melt and quench of the insulator on the channel with PET-MAD, 10 runs (286 atoms): 1,206 to 2,056 s each on 16 vCPUs (AMD EPYC, Intel Xeon).", "r²SCAN relaxation of the stack in our DFT code, 10 runs (382 atoms): 222 to 568 s each on 16 vCPUs (Intel Xeon)."]}